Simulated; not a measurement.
{"formula": "BaFe2S4", "space_group": "I4/m", "property": "surface energy and band edges", "of": {"face": "(1 0 0)", "termination": "S, with S at 0.58 Å and BaFe2 at 1.51 Å beneath it as cut"}, "method": {"name": "r²SCAN on a slab, with HSE06 for the band edges that are marked so", "program": "dft", "known_error": "Magnets with a gap are untested, and on ten faces of other crystals ionisation energies were on average 0.8 eV too low in r²SCAN and 0.4 eV off in HSE06, and up to 1.7 and 1.1 too low."}, "notes": ["The slab was started in the crystal's magnetic order, and no other was tried at the face.", "The band edges are the crystal's own, and leave out the face's states in the gap.", "The moments are sizes, for each element's outermost atoms, however deep those lie. Each is within a sphere whose radius is about 0.4 of its atom's shortest bond, so a change in that bond at the face changes the value by that alone.", "The cut breaks 14.5 Ba–S (3.31 to 3.69 Å) bonds per nm², for the two new faces together.", "The slab's atoms weren't shaken in DFT, so any distortion that orders the orbitals at the face may have been missed. In our tests with a U on six faces whose ions have a choice of orbitals, shaking lowered two surface energies, by 12 and 23%.", "The slab is bare and stoichiometric. A learned potential (PET-OMat) chose its cut and starting positions, from which r²SCAN relaxed it, with its middle held. A reconstruction may have been missed.", "The remaining notes are on the crystal's structure and ground state.", "A real form can lie above another if it is made at high pressure or temperature. DFT can also misrank two forms, as r²SCAN puts rutile above anatase, and hcp Co above bcc.", "r²SCAN can choose the wrong magnetic order, or give one to a crystal that really has none."], "caution": "The crystal's structure or ground state is in some doubt; see the notes after the results.", "values": {"surface_energy_J_per_m2": 0.24, "ionisation_energy_eV": 5.93, "electron_affinity_eV": 4.68, "ionisation_energy_hse06_eV": 6.59, "electron_affinity_hse06_eV": 4.23, "gap_at_face_eV": 1.11, "filled_surface_states_above_valence_top_eV": 0.14, "tensile_surface_stress_averaged_over_directions_N_per_m": 0.9, "outer_atoms_move_out_from_slab_middle_A": {"S": 0.05}, "moment_within_spheres_of_topmost_atoms_μB": {"Fe": 3.22}, "their_moment_within_spheres_in_the_crystal_μB": {"Fe": 3.16}}, "structure": {"cell": {"a": 7.752, "c": 5.351}, "sites": [["Ba", "2a", 0, 0, 0], ["Fe", "4d", 0, 0.5, 0.25], ["S", "8h", 0.1945, 0.3801, 0]], "relaxed_in": "r²SCAN", "starting_structure": "a calculated one from the Materials Project", "slab": {"atoms": 35, "thickness_A": 19.4, "surface_cell": {"a": 5.35, "b": 7.75, "gamma": 90.0}}}, "ground_state": {"method": "r²SCAN", "program": "dft", "energy_above_hull_meV_per_atom": 9, "magnetic_order": "antiferromagnetic"}, "notes_on_the_results": {"notes": ["The remaining notes are on the crystal's structure and ground state.", "The crystal lies 9 meV per atom above another structure of this formula, one from the Materials Project in space group I422.", "Without a U, the gap in r²SCAN of a compound with moments on an open d shell can be several times too narrow."]}, "run_times": {"this_property": ["The learned potential PET-OMat, first guess at the structure, which DFT may not use (7 atoms): 7 s on 4 vCPUs (AMD EPYC).", "The learned potential PET-OMat, screening and relaxations of candidate slabs, 4 runs (at most 96 atoms): from 77 s (1 face) to 4.9 min (14 faces) on 16 vCPUs, summing to 11 min.", "r²SCAN relaxation in a fixed cell, 3 runs (spin-polarised, cell with vacuum): from 30 s (21 atoms, 9 k-points, 6 steps) to 94 s (42 atoms, 6 k-points, 8 steps) on 16 vCPUs (AMD EPYC), summing to 2.8 min.", "r²SCAN single point, 10 runs (spin-polarised): from 14 s (14 atoms, 60 k-points) to 22 min (56 atoms, 55 k-points, cell with vacuum) on 16 vCPUs (AMD EPYC), summing to 42 min.", "r²SCAN single point, 4 runs (spin-polarised): from 16 s (7 atoms, 80 k-points) to 29 s (21 atoms, 6 k-points, cell with vacuum) on 4 vCPUs (AMD EPYC), summing to 81 s.", "r²SCAN single point with band energies (35 atoms, 12 k-points, bands at 22 k-points, spin-polarised, cell with vacuum): 90 s on 16 vCPUs (AMD EPYC).", "r²SCAN single point with band energies (7 atoms, 45 k-points, bands at 1 k-point, spin-polarised): 7 s on 4 vCPUs (AMD EPYC).", "HSE06 single point with band energies (7 atoms, 45 k-points, bands at 5 k-points, spin-polarised): 26 s on 16 vCPUs (AMD EPYC).", "HSE06 single point (21 atoms, 6 k-points, spin-polarised, cell with vacuum): 63 s on 16 vCPUs (AMD EPYC).", "Together these used 16 vCPU-hours.", "These runs were for 4 cuts of its faces together."]}}